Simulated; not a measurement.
{"material": "amorphous Sc₀.₉Hf₀.₁O₀.₉₄N₀.₄ on GaN", "family": "amorphous insulators on GaN and silicon carbide", "design": {"channel": "GaN", "host": "Sc", "guest": "Hf", "share": 0.1, "nitrogen": 0.3}, "what": "one cell of amorphous Sc₀.₉Hf₀.₁O₀.₉₄N₀.₄", "formula": "Hf5Sc41N19O43", "method": "Quenched from the melt with the learned potential PET-MAD, which also gave the vibrations, and relaxed with its cell in r²SCAN (our DFT code). The gap with vibrations is from one snapshot, so its difference from the gap at rest is noisy. A gap is at Γ. It passes over one filled level for every 20 anions, and up to as many empty ones that are spread over fewer than ten atoms. The optical permittivity is from r²SCAN in VASP.", "check_against_measurements": {"summary": "Barriers for holes were compared with 18 photoemission values from three groups, mostly of simple oxides on GaN. A change of insulator within one group's values was 0.63 eV off, against 1.03 eV for predicting no change, but among the metal oxides alone it was hardly better than predicting no change. Barriers for electrons failed the same check (1.6 eV off, no better than no change), and oxynitrides, the interface's own dipole and the other properties are unchecked.", "properties": {"barrier for holes": {"bar": "missed, with an error in a change of 0.63 eV, where 0.5 was allowed and predicting no change gives 1.03", "least_change_taken_as_resolved": "0.65 eV"}}, "failed": {"barrier for electrons": "an error in a change of 1.63 eV, against a bar of 0.50 and 1.60 for predicting no change"}}, "known_limit": "Against 12 measured cases on GaN and SiC, ten of this method's conduction edges were within about 0.8 eV, as often high as low. MgO's was about 3 eV too low, and that of an oxide of Al and Ti 1.5 eV too high. So a change in the barrier for electrons between insulators was no better than predicting none.", "caveats": ["By our own rule, a cell is partly crystallised if its cations' strongest Bragg peak is over half a perfect crystal's. Glassy ones have 0.15 to 0.4 of it, and some lie between.", "The hybrid's gaps of these glasses can miss those of real films by about 2 eV either way. Silica's is 9.9 eV against a measured 8.9 (Afanas'ev and Stesmans, 2000), and MgO's barriers on GaN are 2.3 eV for holes and 0.1 for electrons, against a measured 1.2 and 2.8 (Supardan and colleagues, 2019)."], "quench_ps": 14.7, "partly_crystallised": false, "gap_ev": {"r2scan": 2.882, "hse06": 3.767, "dielectric_dependent_pbe0": 4.057, "dielectric_dependent_pbe0_with_vibrations": 3.862}, "cations": {"Hf": {"anions_around": 6.2, "median_bond_angstrom": 2.121}, "Sc": {"anions_around": 5.732, "median_bond_angstrom": 2.136}}, "largest_force_left_ev_angstrom": 0.026, "structure_from_learned_potential": {"lattice_angstrom": [[11.081, 0.0, 0.0], [0.0, 11.081, 0.0], [0.0, 0.0, 11.081]], "sites_fractional": [["N", 0.6636, 0.3999, 0.5368], ["O", 0.9149, 0.1089, 0.2754], ["Hf", 0.728, 0.3177, 0.1363], ["O", 0.03, 0.3809, 0.8455], ["O", 0.2677, 0.4513, 0.9069], ["Sc", 0.5384, 0.7331, 0.928], ["N", 0.3374, 0.231, 0.0386], ["Sc", 0.1978, 0.8553, 0.4377], ["N", 0.2456, 0.4975, 0.4036], ["Sc", 0.7016, 0.5067, 0.9233], ["N", 0.1871, 0.1716, 0.8083], ["Sc", 0.5106, 0.2635, 0.6191], ["N", 0.7537, 0.1803, 0.0041], ["Sc", 0.8306, 0.7812, 0.8189], ["O", 0.8496, 0.6121, 0.907], ["Sc", 0.0093, 0.2993, 0.2106], ["O", 0.6086, 0.742, 0.2597], ["Sc", 0.5753, 0.3715, 0.3777], ["Sc", 0.1308, 0.7542, 0.7546], ["O", 0.9078, 0.9589, 0.9814], ["O", 0.5928, 0.9637, 0.3716], ["O", 0.9558, 0.408, 0.6054], ["Sc", 0.3689, 0.6205, 0.4478], ["Sc", 0.3516, 0.9323, 0.9182], ["Sc", 0.2349, 0.1277, 0.1529], ["Sc", 0.4416, 0.0805, 0.3961], ["N", 0.1307, 0.6824, 0.1411], ["O", 0.0202, 0.4843, 0.3276], ["Sc", 0.3332, 0.4735, 0.735], ["N", 0.9716, 0.8648, 0.7335], ["Sc", 0.6852, 0.8014, 0.4334], ["Sc", 0.8659, 0.0152, 0.659], ["Sc", 0.4145, 0.3957, 0.0014], ["Hf", 0.2357, 0.8288, 0.1574], ["Hf", 0.9812, 0.5684, 0.0363], ["O", 0.3593, 0.5282, 0.1233], ["O", 0.4388, 0.558, 0.6123], ["N", 0.6655, 0.1732, 0.6817], ["O", 0.6354, 0.9788, 0.1296], ["Sc", 0.8955, 0.2696, 0.9132], ["N", 0.3896, 0.7992, 0.0438], ["N", 0.8762, 0.6405, 0.1702], ["Sc", 0.4936, 0.8821, 0.2181], ["Sc", 0.9779, 0.756, 0.2734], ["O", 0.6678, 0.4667, 0.2404], ["O", 0.8964, 0.1632, 0.5406], ["O", 0.7384, 0.9503, 0.7818], ["Sc", 0.565, 0.0168, 0.7311], ["Sc", 0.7362, 0.0429, 0.2783], ["O", 0.0656, 0.7197, 0.4273], ["Sc", 0.0291, 0.1067, 0.4317], ["O", 0.3068, 0.9965, 0.4686], ["N", 0.7732, 0.3784, 0.797], ["Sc", 0.079, 0.2767, 0.6889], ["O", 0.6255, 0.202, 0.2475], ["O", 0.8428, 0.8857, 0.2283], ["N", 0.4347, 0.2614, 0.4418], ["O", 0.3355, 0.7794, 0.3077], ["Sc", 0.0693, 0.0281, 0.8711], ["Sc", 0.5088, 0.1392, 0.0976], ["O", 0.1003, 0.4301, 0.1001], ["Sc", 0.1585, 0.3039, 0.9574], ["O", 0.8598, 0.4121, 0.0405], ["N", 0.4142, 0.1041, 0.6704], ["Sc", 0.4255, 0.7354, 0.6749], ["O", 0.05, 0.6324, 0.6427], ["Sc", 0.9445, 0.5281, 0.7555], ["Sc", 0.2476, 0.6213, 0.9701], ["N", 0.0516, 0.179, 0.0578], ["Sc", 0.6305, 0.2587, 0.8603], ["O", 0.9438, 0.1429, 0.7815], ["O", 0.4794, 0.8574, 0.7998], ["O", 0.1036, 0.9181, 0.261], ["Sc", 0.0854, 0.5248, 0.4983], ["O", 0.8103, 0.6597, 0.6748], ["Sc", 0.3713, 0.1841, 0.8365], ["Hf", 0.7909, 0.3012, 0.6232], ["O", 0.8483, 0.336, 0.2767], ["Sc", 0.1905, 0.5258, 0.2308], ["N", 0.4592, 0.3391, 0.7903], ["Sc", 0.2411, 0.0485, 0.6356], ["O", 0.8071, 0.9012, 0.5227], ["O", 0.3222, 0.6621, 0.8082], ["N", 0.5926, 0.3692, 0.0178], ["O", 0.0723, 0.9584, 0.5228], ["Sc", 0.9836, 0.0121, 0.1378], ["O", 0.593, 0.6112, 0.8043], ["O", 0.4936, 0.5311, 0.3648], ["Sc", 0.2585, 0.3144, 0.4517], ["O", 0.189, 0.9688, 0.035], ["O", 0.1531, 0.1882, 0.5452], ["O", 0.8257, 0.6773, 0.4161], ["N", 0.081, 0.6457, 0.8948], ["Sc", 0.5273, 0.5801, 0.1971], ["O", 0.2851, 0.7551, 0.5666], ["N", 0.5276, 0.0776, 0.9125], ["Hf", 0.7255, 0.004, 0.9614], ["O", 0.2066, 0.4045, 0.6245], ["O", 0.6193, 0.6241, 0.0485], ["Sc", 0.9313, 0.7631, 0.5606], ["O", 0.7002, 0.8156, 0.9618], ["O", 0.576, 0.736, 0.5573], ["N", 0.392, 0.0397, 0.2112], ["Sc", 0.6412, 0.5727, 0.6294], ["O", 0.2184, 0.9217, 0.7894], ["Sc", 0.8375, 0.5199, 0.3123], ["Sc", 0.7414, 0.7555, 0.1304], ["O", 0.1533, 0.2238, 0.3039]]}, "structure_after_r2scan": {"lattice_angstrom": [[11.021, 0.017, 0.04], [0.017, 11.044, 0.016], [0.04, 0.016, 11.154]], "sites_fractional": [["N", 0.665, 0.4034, 0.5373], ["O", 0.9149, 0.1087, 0.2734], ["Hf", 0.7263, 0.317, 0.1356], ["O", 0.0311, 0.3832, 0.8472], ["O", 0.2691, 0.4514, 0.9074], ["Sc", 0.5398, 0.733, 0.9274], ["N", 0.3367, 0.2288, 0.0365], ["Sc", 0.1988, 0.8556, 0.4353], ["N", 0.2423, 0.4972, 0.4058], ["Sc", 0.7033, 0.5079, 0.926], ["N", 0.1865, 0.1699, 0.8086], ["Sc", 0.5119, 0.2617, 0.6184], ["N", 0.7549, 0.1791, 0.0049], ["Sc", 0.8397, 0.7864, 0.8251], ["O", 0.8514, 0.6121, 0.9082], ["Sc", 0.0074, 0.2963, 0.2114], ["O", 0.6084, 0.7413, 0.2614], ["Sc", 0.576, 0.3741, 0.3791], ["Sc", 0.1375, 0.7525, 0.7525], ["O", 0.9072, 0.9554, 0.9798], ["O", 0.593, 0.9631, 0.3703], ["O", 0.9582, 0.4097, 0.6062], ["Sc", 0.3663, 0.6192, 0.451], ["Sc", 0.3494, 0.931, 0.9181], ["Sc", 0.2339, 0.1261, 0.1532], ["Sc", 0.4428, 0.0821, 0.3924], ["N", 0.1291, 0.6795, 0.1421], ["O", 0.017, 0.4869, 0.3273], ["Sc", 0.335, 0.473, 0.7357], ["N", 0.9763, 0.8738, 0.735], ["Sc", 0.6868, 0.8021, 0.4336], ["Sc", 0.8604, 0.0214, 0.6584], ["Sc", 0.4138, 0.3948, 0.003], ["Hf", 0.2335, 0.8265, 0.1571], ["Hf", 0.982, 0.5684, 0.0371], ["O", 0.3582, 0.5243, 0.1262], ["O", 0.4401, 0.5594, 0.6131], ["N", 0.6689, 0.1718, 0.6799], ["O", 0.6344, 0.9764, 0.1284], ["Sc", 0.8963, 0.2696, 0.914], ["N", 0.3878, 0.7959, 0.0422], ["N", 0.8744, 0.6396, 0.1695], ["Sc", 0.4918, 0.8806, 0.2198], ["Sc", 0.9754, 0.7539, 0.2758], ["O", 0.6641, 0.4665, 0.2381], ["O", 0.8956, 0.1648, 0.5375], ["O", 0.7388, 0.9499, 0.7828], ["Sc", 0.5667, 0.0138, 0.7304], ["Sc", 0.7355, 0.0421, 0.2759], ["O", 0.0668, 0.719, 0.4282], ["Sc", 0.029, 0.1057, 0.4307], ["O", 0.3069, 0.9987, 0.4654], ["N", 0.7745, 0.381, 0.7955], ["Sc", 0.0827, 0.2775, 0.6908], ["O", 0.6235, 0.199, 0.2449], ["O", 0.8408, 0.8847, 0.2296], ["N", 0.4358, 0.2625, 0.4422], ["O", 0.3349, 0.7783, 0.3059], ["Sc", 0.0644, 0.0216, 0.8644], ["Sc", 0.509, 0.1384, 0.096], ["O", 0.0997, 0.4276, 0.1011], ["Sc", 0.1579, 0.3034, 0.9586], ["O", 0.8582, 0.4115, 0.0399], ["N", 0.4153, 0.1024, 0.6701], ["Sc", 0.4265, 0.7365, 0.6745], ["O", 0.0515, 0.6344, 0.6441], ["Sc", 0.9439, 0.5296, 0.7553], ["Sc", 0.2495, 0.6219, 0.9694], ["N", 0.0489, 0.1797, 0.0586], ["Sc", 0.6314, 0.2608, 0.8583], ["O", 0.9434, 0.1455, 0.78], ["O", 0.4795, 0.8571, 0.8004], ["O", 0.1027, 0.9167, 0.2601], ["Sc", 0.0805, 0.5281, 0.496], ["O", 0.8135, 0.6653, 0.6788], ["Sc", 0.3713, 0.1828, 0.8362], ["Hf", 0.7934, 0.304, 0.6218], ["O", 0.8448, 0.3362, 0.2769], ["Sc", 0.1896, 0.5225, 0.2316], ["N", 0.4605, 0.3366, 0.7879], ["Sc", 0.243, 0.0462, 0.6337], ["O", 0.8069, 0.9036, 0.5236], ["O", 0.3204, 0.6628, 0.8066], ["N", 0.5925, 0.3674, 0.0155], ["O", 0.0703, 0.9554, 0.5196], ["Sc", 0.9833, 0.0111, 0.1346], ["O", 0.5912, 0.6075, 0.8068], ["O", 0.4923, 0.5329, 0.3661], ["Sc", 0.2571, 0.3129, 0.4537], ["O", 0.1892, 0.9678, 0.0355], ["O", 0.1512, 0.186, 0.5462], ["O", 0.8287, 0.6785, 0.4167], ["N", 0.0821, 0.6522, 0.8968], ["Sc", 0.5238, 0.5819, 0.1988], ["O", 0.2849, 0.7588, 0.5681], ["N", 0.529, 0.0771, 0.9109], ["Hf", 0.721, 0.0039, 0.9605], ["O", 0.2122, 0.4001, 0.6263], ["O", 0.6178, 0.6243, 0.0502], ["Sc", 0.9337, 0.7692, 0.5623], ["O", 0.7013, 0.8149, 0.9616], ["O", 0.5797, 0.7384, 0.5608], ["N", 0.3913, 0.0395, 0.2108], ["Sc", 0.6442, 0.5748, 0.6337], ["O", 0.2211, 0.9216, 0.7878], ["Sc", 0.834, 0.5204, 0.3114], ["Sc", 0.7392, 0.7563, 0.1305], ["O", 0.1536, 0.2239, 0.3041]]}, "run_times": ["r²SCAN and HSE06 on the channel's crystal in our DFT code (4 atoms): 11 s on 16 vCPUs (Intel Xeon).", "melt, quench and vibrations of the glass with PET-MAD, 6 runs (108 atoms): 833 to 1,742 s each on 4 vCPUs (AMD EPYC, Intel Xeon).", "r²SCAN relaxation of the glass in our DFT code, 6 runs (108 atoms): 152 to 447 s each on 16 vCPUs (Intel Xeon).", "levels of the glass in our DFT code, once with HSE06 and twice with dielectric-dependent PBE0, 6 runs (108 atoms): 339 to 710 s each on 16 vCPUs (Intel Xeon).", "melt and quench of the insulator on the channel with PET-MAD, 10 runs (291 atoms): 567 to 2,754 s each on 16 vCPUs (AMD EPYC, Intel Xeon).", "r²SCAN relaxation of the stack in our DFT code, 10 runs (381 atoms): 418 to 857 s each on 16 vCPUs (Intel Xeon)."]}